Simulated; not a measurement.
{"formula": "MgIrZn4", "space_group": "P6/mmm", "property": "plasma frequency and Fermi velocity", "method": {"name": "r²SCAN", "program": "The DFT code and BoltzTraP2 26.3.1", "known_error": "In our tests on 28 metals, its plasma frequencies missed the measured ones by 13% in the median and were mostly too high, most of all in the magnets Fe and FeSn, at 1.7 and 2.6 times the measured."}, "notes": ["BoltzTraP2 interpolated the bands from 210 irreducible k-points. The sums over the Fermi surface are at 300 K, without spin–orbit coupling. The plasma frequency is Drude's, unscreened. All electrons are taken to have one mean free path λ, which isn't calculated. Correlations that make electrons heavier are left out."], "structure": {"cell": {"a": 4.261, "c": 5.509}, "sites": [["Mg", "1a", 0, 0, 0], ["Ir", "1b", 0, 0, 0.5], ["Zn", "4h", "1/3", "2/3", 0.2706]], "relaxed_in": "r²SCAN", "starting_structure": "a calculated one from the Alexandria database"}, "values": {"plasma_frequency_eV": 5.96, "rms_fermi_velocity_1e5_m_per_s": 9.37, "resistivity_times_mean_free_path_1e-16_ohm_m2": 13.1, "lowest_plasma_frequency_eV": 4.76, "highest_plasma_frequency_eV": 6.48, "resistivity_times_mean_free_path_along_best_axis_1e-16_ohm_m2": 11.0, "resistivity_times_mean_free_path_along_worst_axis_1e-16_ohm_m2": 21.2}, "ground_state": {"method": "r²SCAN", "program": "dft", "energy_above_hull_meV_per_atom": 66, "magnetic_order": "none"}, "notes_on_the_results": {"notes": ["The plasma frequency is 6.48 eV in the ab plane and 4.76 along c, with a root mean square of 5.96. On their own k-mesh, these sums have 0.22 states per eV and atom at the Fermi level.", "The resistivity times λ is 11.0 × 10⁻¹⁶ Ω m² in the ab plane and 21.2 along c, with a harmonic mean of 13.1."]}, "run_times": {"this_property": ["r²SCAN single point with band energies, 3 runs (6 atoms, 567 k-points): from 7 s (bands at 80 k-points) to 18 s (bands at 320 k-points) on 4 vCPUs (AMD EPYC), summing to 35 s.", "BoltzTraP2, band interpolation and Boltzmann transport, 2 runs (6 atoms, 4 bands): 6 s (80 irreducible k-points) and 7 s (210 irreducible k-points) on 4 vCPUs (AMD EPYC).", "Together these used 3.2 vCPU-minutes."]}}